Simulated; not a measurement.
{"formula": "Ta3Ru2Pt", "space_group": "Cmmm", "property": "Mössbauer parameters", "of": {"nucleus": "99Ru"}, "method": {"name": "r²SCAN", "program": "dft", "known_error": "In our tests its isomer shifts missed 11 measured ones by 0.06 mm/s on average, of a range of 1.9."}, "notes": ["The parameters are for atoms at rest. Velocities are for the γ ray of 89.4 keV. The coupling is eQVzz, for the excited level's tabulated quadrupole moment Q of +231 mb (Stone, IAEA, INDC(NDS)-0833, 2021). A site's number counts its element's sites in the structure's order.", "The isomer shift is against Ru metal, from the density at the nucleus by a straight line that is fitted to the measured shifts of 11 sites. Four of those are complex ions, which we calculated in salts of our own choice. We haven't compared this nucleus's calculated couplings with measured ones.", "Spin–orbit coupling is left out, which can move the gradients at and beside Ta and Pt. In our tests it moved some heavy elements' by next to nothing, and Bi's in Bi₂Se₃ by over half."], "values": {"sites": {"Ru1": {"isomer_shift_mm_per_s": 0.07, "quadrupole_coupling_mm_per_s": 0.3, "Vzz_1e21_V_per_m2": 3.85, "asymmetry": 0.08, "Vzz_axis": "along c"}, "Ru2": {"isomer_shift_mm_per_s": -0.14, "quadrupole_coupling_mm_per_s": -0.2, "Vzz_1e21_V_per_m2": -2.58, "asymmetry": 0.23, "Vzz_axis": "along c"}, "Ru3": {"isomer_shift_mm_per_s": 0.08, "quadrupole_coupling_mm_per_s": 0.22, "Vzz_1e21_V_per_m2": 2.9, "asymmetry": 0.12, "Vzz_axis": "along c"}}, "mean_isomer_shift_mm_per_s": 0.02}, "structure": {"cell": {"a": 4.147, "b": 12.46, "c": 7.402}, "sites": [["Ta", "4k", 0, 0, 0.2418], ["Ta", "8n", 0, 0.3345, 0.2366], ["Ru", "2b", 0.5, 0, 0], ["Ru", "2c", 0.5, 0, 0.5], ["Ru", "4i", 0, 0.1668, 0], ["Pt", "4j", 0, 0.1681, 0.5]], "relaxed_in": "r²SCAN", "starting_structure": "a calculated one from the Alexandria database"}, "ground_state": {"method": "r²SCAN", "program": "dft", "energy_above_hull_meV_per_atom": 97, "magnetic_order": "none"}, "notes_on_the_results": {"notes": ["By Löwdin's projections, Ru1's d orbitals hold 7.32 electrons, and dxy + dx²−y² − (dxz + dyz)/2 − dz² is −0.01, with z along the axis of Vzz; Ru2's d orbitals hold 7.39 electrons, and dxy + dx²−y² − (dxz + dyz)/2 − dz² is −0.07, with z along the axis of Vzz; Ru3's d orbitals hold 7.31 electrons, and dxy + dx²−y² − (dxz + dyz)/2 − dz² is +0.03, with z along the axis of Vzz. These counts move charge from anions to cations, so they compare only between sites with like neighbours, and to about 0.03 electron. A positive imbalance makes Vzz more positive, but uneven p orbitals, which aren't counted, often outweigh it."]}, "run_times": {"this_property": ["r²SCAN single point with electric field gradients, 2 runs (12 atoms): 17 s (480 k-points) and 29 s (900 k-points) on 16 vCPUs (Intel Xeon).", "r²SCAN single point (12 atoms, 480 k-points): 27 s on 16 vCPUs (Intel Xeon).", "Together these used 19 vCPU-minutes."]}}